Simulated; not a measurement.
{"formula": "Rb6OTe2", "space_group": "P-3m1", "property": "electric field gradients and quadrupole couplings", "method": {"name": "r²SCAN+rVV10", "program": "dft", "known_error": "In our tests on 74 crystals, 83 quadrupole couplings of various elements lay typically 10% from the measured ones, and within 25% four times in five, though small ones can be far off."}, "notes": ["The gradients are for atoms at rest. Vzz is the tensor's principal value of largest size. A coupling is the size of eQVzz/h, for the isotope's tabulated quadrupole moment Q (Stone, IAEA, INDC(NDS)-0833, 2021).", "Spin–orbit coupling is left out, which can move the gradients at and beside Te. In our tests it moved some heavy elements' by next to nothing, and Bi's in Bi₂Se₃ by over half.", "The remaining notes are on the crystal's structure and ground state.", "The gap in r²SCAN+rVV10 is typically 20 to 30% too narrow, by our tests."], "structure": {"cell": {"a": 7.793, "c": 6.181}, "sites": [["Rb", "6i", 0.1718, 0.8282, 0.2268], ["O", "1a", 0, 0, 0], ["Te", "2d", "1/3", "2/3", 0.7383]], "relaxed_in": "r²SCAN+rVV10", "starting_structure": "a calculated one from the Alexandria database"}, "values": {"sites": {"Rb": {"Vzz_1e21_V_per_m2": -7.64, "asymmetry": 0.61, "Vzz_axis": "towards a neighbouring O", "isotope": "87Rb", "quadrupole_coupling_size_MHz": 24.7, "highest_NQR_line_MHz": 13.1}, "O": {"Vzz_1e21_V_per_m2": 2.88, "asymmetry": 0.0, "isotope": "17O", "quadrupole_coupling_size_MHz": 1.78, "highest_NQR_line_MHz": 0.534}, "Te": {"Vzz_1e21_V_per_m2": -2.08, "asymmetry": 0.0}}}, "ground_state": {"method": "r²SCAN+rVV10", "program": "dft", "energy_above_hull_meV_per_atom": 0, "magnetic_order": "none"}, "run_times": {"this_property": ["r²SCAN+rVV10 single point with electric field gradients (9 atoms, 150 k-points): 27 s on 4 vCPUs (Intel Xeon)."]}}